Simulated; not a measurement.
{"material": "amorphous Ta₇₄Sr₂₁Hf₅ oxide", "family": "amorphous high-κ oxides", "design": {"base": "Ta", "second": "Hf", "second_percent": 5, "third": "Sr", "third_percent": 21, "fourth": null, "fourth_percent": 0, "nitrogen": 0}, "nominal_atomic_percent": {"Hf": 1.58, "O": 68.35, "Sr": 6.65, "Ta": 23.42}, "method": "One cell of this glass, which learned potentials quenched from the melt and DFT then relaxed. One cell's values scatter about the glass's. Springs kept the hot anions from pairing. So fast a quench leaves more disorder than a real glass has, and the composition may really crystallise or unmix. VASP then calculated the cells in r²SCAN+rVV10 at one k-point, without spin. A cell counts as relaxed if no force is over 0.15 eV/Å. A learned potential proposes how the ions follow a strain or a field, and directions in which it slides are pinned. That can leave one cell's modulus a fifth too high. The moduli are Voigt's averages, an upper bound. Neighbours are counted within 1.32 times the cation's usual distance to its three nearest anions, and their means are over the cations. The mean bond length averages each kind of bond's median. The formation energy is from the elements' crystals and molecules, whose runs had their own cutoff and k-meshes, with no correction. The electrons' responses are plain r²SCAN's. The spectrum is of independent electrons on a finer mesh, with the empty bands raised by HSE06's shift. Tauc's line is fitted where α is 30,000 to 200,000 per cm, and no gap is given where it ends well below the cells' lowest transitions. The index is at 633 nm, from ε∞ in a finite field, with that spectrum's dispersion.", "check_against_measurements": {"summary": "Against measurements on dense films and bulk glasses of oxides and oxynitrides, this method's mean error, and its root-mean-square error in a change, were: density 1% low and 5% (45 cases); Young's modulus 18% low and 21% (29 cases); index 1% high and 3% (34 cases); dielectric constant κ 3% low and 37% (76 cases); Tauc gap 13% low and 23% (31 cases, and 1 with no value). Over amorphous materials of all sorts, they were 1% high and 2% for 50 bond lengths, and 1% high and 13% for 53 coordination numbers. No formation energy or thermal conductivity was compared.", "properties": {"density": {"bar": "met", "least_change_taken_as_resolved": "12%"}, "Young's modulus": {"bar": "missed, with an error in a change of 21% (23% among films), against a bar of 11% and 64% for predicting no change", "least_change_taken_as_resolved": "26%"}, "refractive index": {"bar": "missed, with an error in a change of 4.1% among films, against a bar of 3.5% and 19% for predicting no change", "least_change_taken_as_resolved": "7%"}, "dielectric constant κ": {"bar": "missed, with an error in a change of 37% (45% among films), against a bar of 15% and 90% for predicting no change", "least_change_taken_as_resolved": "57%"}, "Tauc gap": {"bar": "missed, with an error in a change of 23%, against a bar of 9% and 39% for predicting no change", "least_change_taken_as_resolved": "26%"}, "mean bond length": {"bar": "missed, with an error in a change of 2.7% among films, against a bar of 2% and 22% for predicting no change", "least_change_taken_as_resolved": "4%"}, "mean coordination number": {"bar": "missed, with an error in a change of 13% (15% among films), against a bar of 10% and 69% for predicting no change", "least_change_taken_as_resolved": "17%"}}}, "atoms_in_the_cell": {"Hf": 2, "O": 71, "Sr": 7, "Ta": 24}, "density_g_per_cm3": 7.226, "youngs_modulus_gpa": 91.831, "mean_coordination": 5.97, "mean_bond_length_angstrom": 2.128, "formation_energy_ev_per_atom": -3.169, "bulk_modulus_gpa": 74.076, "shear_modulus_gpa": 35.5, "failures": [], "structure_from_the_learned_potential": {"cubic_cell_side_angstrom": 11.465, "positions_angstrom": {"Hf": [[0.977, 10.517, 6.428], [10.403, 3.396, 1.364]], "O": [[2.538, 3.35, 7.283], [7.893, 1.342, 4.386], [10.555, 2.772, 4.799], [2.923, 9.138, 3.427], [9.698, 4.643, 2.872], [5.474, 7.317, 6.146], [7.294, 8.688, 11.464], [7.174, 10.432, 7.294], [1.691, 6.909, 2.434], [11.421, 11.345, 10.044], [2.462, 1.882, 0.907], [9.184, 8.816, 2.343], [9.17, 6.958, 10.303], [6.296, 3.189, 7.563], [4.738, 10.587, 9.033], [9.01, 11.189, 1.151], [0.446, 5.604, 6.231], [0.232, 2.233, 2.579], [11.103, 9.763, 7.787], [9.249, 5.609, 6.242], [5.158, 11.105, 4.573], [6.919, 4.765, 5.367], [10.711, 6.909, 1.371], [8.248, 1.726, 10.199], [9.143, 9.586, 9.274], [1.368, 8.654, 9.806], [2.61, 6.958, 0.073], [9.574, 0.154, 6.873], [10.95, 6.973, 4.188], [0.47, 11.191, 1.312], [9.006, 4.455, 8.634], [0.342, 0.737, 5.5], [2.07, 11.065, 8.011], [4.23, 5.117, 6.858], [8.744, 2.606, 6.682], [4.6, 8.972, 11.343], [6.774, 11.12, 10.706], [9.905, 11.212, 3.811], [9.2, 8.477, 6.26], [6.794, 5.662, 7.992], [2.742, 4.412, 10.532], [2.504, 11.171, 10.811], [11.112, 2.152, 11.321], [10.674, 6.903, 8.16], [2.752, 10.413, 5.581], [3.903, 11.33, 1.986], [4.231, 1.474, 7.808], [10.019, 4.64, 11.284], [6.088, 8.241, 8.771], [8.109, 6.803, 4.171], [4.828, 3.185, 1.509], [0.049, 3.98, 9.018], [3.422, 7.867, 8.111], [2.029, 5.629, 8.201], [1.844, 3.828, 4.792], [0.652, 8.579, 5.703], [5.461, 5.708, 3.112], [6.007, 8.478, 3.697], [8.215, 6.544, 1.475], [4.577, 1.458, 10.535], [0.374, 9.243, 2.991], [2.588, 6.671, 5.048], [10.511, 9.13, 0.059], [0.831, 4.452, 1.31], [0.564, 6.233, 10.329], [1.855, 1.86, 9.588], [6.279, 0.973, 1.493], [2.475, 1.145, 3.961], [8.59, 2.477, 1.407], [4.378, 6.21, 9.69], [4.761, 2.723, 5.115]], "Sr": [[7.144, 10.561, 3.24], [2.524, 9.328, 0.956], [4.495, 5.481, 0.732], [6.563, 1.012, 8.635], [4.858, 9.654, 6.672], [10.18, 1.97, 8.898], [6.533, 3.267, 3.382]], "Ta": [[0.924, 2.234, 4.272], [4.375, 1.512, 0.919], [9.455, 1.352, 5.302], [1.079, 0.967, 0.04], [1.489, 7.963, 4.001], [7.877, 1.001, 0.403], [2.215, 5.184, 6.137], [5.941, 9.457, 10.285], [3.295, 0.361, 9.18], [10.434, 10.291, 2.293], [11.16, 9.571, 9.729], [3.501, 11.001, 3.872], [6.208, 6.816, 4.376], [2.501, 6.971, 9.507], [5.252, 6.67, 8.006], [0.892, 6.165, 0.797], [8.926, 9.904, 7.441], [4.559, 3.128, 6.822], [7.857, 4.359, 6.918], [8.913, 7.926, 0.411], [10.489, 6.959, 6.312], [10.204, 5.483, 9.621], [1.877, 3.728, 9.115], [9.507, 6.456, 2.985]]}}, "structure_relaxed_by_dft": {"cubic_cell_side_angstrom": 11.401, "positions_angstrom": {"Hf": [[0.947, 10.389, 6.372], [10.359, 3.368, 1.4]], "O": [[2.545, 3.299, 7.192], [7.753, 1.383, 4.405], [10.49, 2.76, 4.79], [3.073, 9.005, 3.087], [9.626, 4.586, 2.916], [5.435, 7.332, 6.128], [7.274, 8.707, 0.092], [7.016, 10.252, 7.264], [1.617, 7.029, 2.458], [11.372, 11.251, 9.993], [2.462, 1.893, 0.874], [9.215, 8.787, 2.392], [9.073, 6.92, 10.277], [6.273, 3.176, 7.491], [4.741, 10.533, 9.027], [9.008, 11.16, 1.157], [0.442, 5.507, 6.194], [0.217, 2.118, 2.566], [10.973, 9.829, 7.727], [9.231, 5.579, 6.201], [5.008, 10.981, 4.611], [6.857, 4.823, 5.337], [10.628, 6.845, 1.371], [8.241, 1.751, 10.122], [9.053, 9.489, 9.257], [1.358, 8.59, 9.706], [2.617, 6.899, 0.089], [9.281, 0.177, 6.882], [10.946, 6.957, 4.174], [0.509, 11.082, 1.295], [8.945, 4.449, 8.621], [0.223, 0.714, 5.604], [2.265, 10.916, 7.741], [4.216, 5.085, 6.804], [8.713, 2.65, 6.667], [4.593, 8.858, 11.284], [6.759, 11.097, 10.648], [9.775, 11.246, 3.827], [9.143, 8.416, 6.214], [6.769, 5.642, 7.976], [2.679, 4.416, 10.469], [2.518, 11.114, 10.688], [11.047, 2.139, 11.257], [10.64, 6.913, 8.164], [2.495, 9.773, 5.225], [3.917, 11.352, 1.928], [4.258, 1.426, 7.669], [9.988, 4.604, 11.26], [6.088, 8.153, 8.788], [8.085, 6.816, 4.179], [4.848, 3.285, 1.374], [0.046, 3.972, 8.966], [3.398, 7.799, 8.067], [2.02, 5.569, 8.122], [1.851, 3.754, 4.712], [0.588, 8.374, 5.865], [5.433, 5.711, 3.089], [6.011, 8.462, 3.672], [8.152, 6.524, 1.527], [4.555, 1.526, 10.373], [0.393, 9.403, 3.294], [2.607, 6.653, 5.027], [10.51, 9.061, 0.085], [0.84, 4.424, 1.45], [0.568, 6.206, 10.33], [1.826, 1.812, 9.463], [6.245, 1.029, 1.464], [2.321, 0.907, 4.074], [8.529, 2.494, 1.427], [4.35, 6.147, 9.633], [4.763, 2.717, 4.978]], "Sr": [[7.056, 10.561, 3.254], [2.451, 9.246, 0.798], [4.65, 5.638, 0.718], [6.596, 1.008, 8.521], [4.653, 9.602, 6.677], [10.159, 1.956, 8.811], [6.545, 3.326, 3.297]], "Ta": [[0.87, 2.168, 4.28], [4.387, 1.604, 0.834], [9.332, 1.357, 5.307], [1.077, 0.952, 0.018], [1.6, 8.075, 4.085], [7.86, 1.017, 0.38], [2.212, 5.115, 6.055], [5.943, 9.398, 10.251], [3.313, 0.384, 9.073], [10.395, 10.289, 2.354], [11.063, 9.476, 9.668], [3.455, 10.826, 3.704], [6.184, 6.799, 4.372], [2.473, 6.876, 9.475], [5.213, 6.632, 7.955], [0.922, 6.129, 0.884], [8.787, 9.8, 7.417], [4.569, 3.097, 6.7], [7.841, 4.401, 6.876], [8.884, 7.887, 0.466], [10.508, 6.957, 6.29], [10.15, 5.472, 9.603], [1.87, 3.712, 9.025], [9.493, 6.414, 3.028]]}}, "run_times": ["melt and quench on the learned potential PET-MAD-S 1.6 (with VASP's single points, to correct its pressure), 6 runs (101 to 104 atoms): 3,746 to 6,413 s each on 4 vCPUs (Intel Xeon).", "r²SCAN+rVV10 relaxation in VASP, 6 runs (101 to 104 atoms): 363 to 1,929 s each on 16 vCPUs (AMD EPYC, Intel Xeon).", "r²SCAN response to a field in VASP, 4 runs (101 to 104 atoms): 1,835 to 4,400 s each on 16 vCPUs (AMD EPYC, Intel Xeon).", "r²SCAN+rVV10 force constants in VASP, 4 runs (101 to 104 atoms): 567 to 1,448 s each on 16 vCPUs (AMD EPYC, Intel Xeon).", "r²SCAN+rVV10 elastic constants in VASP, 6 runs (101 to 104 atoms): 728 to 1,505 s each on 16 vCPUs (AMD EPYC, Intel Xeon).", "HSE06 levels in VASP, 4 runs (101 to 104 atoms): 169 to 978 s each on 16 vCPUs (AMD EPYC, Intel Xeon).", "r²SCAN optical spectrum in VASP, 4 runs (101 to 104 atoms): 706 to 938 s each on 16 vCPUs (AMD EPYC, Intel Xeon).", "r²SCAN response to a field in VASP (again, by damped steps, as the Born charges had missed their sum rule) (102 atoms): 3,785 s on 16 vCPUs (AMD EPYC)."]}